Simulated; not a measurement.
{"formula": "ZrCo4Zn", "space_group": "F-43m", "property": "surface energy and work function", "of": {"face": "(1 0 0)", "terminations": ["2 Co, with Zr at 0.85 Å beneath it as cut", "Zn, with 2 Co at 0.85 Å beneath it as cut"]}, "method": {"name": "r²SCAN on a slab", "program": "dft", "known_error": "In our r²SCAN tests on four faces of Fe and Ni, work functions were 0.25 to 1.0 eV too low, and Fe's mean surface energy matched measurement; other magnets' are untested."}, "notes": ["The slab was started in the crystal's magnetic order, and no other was tried at the face.", "The surface stress is rough: in our test on one face of a metal, it went from 0.8 to 1.9 N/m with the mesh and the thickness.", "The moments are sizes, for each element's outermost atoms, however deep those lie. Each is within a sphere whose radius is about 0.4 of its atom's shortest bond, so a change in that bond at the face changes the value by that alone.", "The cut breaks 26.1 Co–Zn (2.81 Å), 17.4 Co–Co (2.39 Å), 17.4 Zr–Co (2.81 Å) and 8.7 Zr–Zn (2.94 Å) bonds per nm², for the two new faces together.", "The slab's two sides differ, so its energy and stress are their means, and any pair of numbers is in the order of the terminations.", "The slab is bare and stoichiometric. A learned potential (PET-OMat) chose its cut and starting positions, from which r²SCAN relaxed it, with its middle held. A reconstruction may have been missed, and no other thickness was tried.", "The remaining notes are on the crystal's structure and ground state.", "r²SCAN puts the magnetic metals Cr, Fe and Co too low in energy beside many of their compounds, so one that has been made can seem unstable, most of all where that element is among its competing phases.", "r²SCAN can give a metal moments that are too large, or that the real one lacks, and can choose the wrong order."], "structure": {"cell": {"a": 6.778}, "sites": [["Zr", "4a", 0, 0, 0], ["Co", "16e", 0.6252, 0.6252, 0.6252], ["Zn", "4c", 0.25, 0.25, 0.25]], "relaxed_in": "r²SCAN", "starting_structure": "a calculated one, made by putting other elements into a structure from the Materials Project or the Crystallography Open Database and relaxing it with the learned potential PET-OMat", "slab": {"atoms": 24, "thickness_A": 13.6, "surface_cell": {"a": 4.79, "b": 4.79, "gamma": 90.0}}}, "values": {"mean_surface_energy_J_per_m2": 2.26, "work_function_eV": [4.3, 4.51], "mean_tensile_surface_stress_averaged_over_directions_N_per_m": 2.7, "outer_atoms_move_out_from_slab_middle_A": [{"Co": -0.03}, {"Zn": -0.25}], "moment_within_spheres_of_topmost_atoms_μB": [{"Co": 1.81, "Zr": 0.49}, {"Co": 1.82, "Zr": 0.4}], "their_moment_within_spheres_in_the_crystal_μB": [{"Co": 1.68, "Zr": 0.4}, {"Co": 1.68, "Zr": 0.4}]}, "ground_state": {"method": "r²SCAN", "program": "dft", "energy_above_hull_meV_per_atom": 14, "magnetic_order": "ferromagnetic"}, "notes_on_the_results": {"notes": ["Another cut of this face gives 2.22 J/m²."]}, "run_times": {"this_property": ["The learned potential PET-OMat, first guess at the structure, which DFT may not use (6 atoms): 14 s on 4 vCPUs (Intel Xeon).", "The learned potential PET-OMat, screening and relaxations of candidate slabs, 3 runs (at most 96 atoms): from 38 s (1 face) to 84 s (7 faces) on 16 vCPUs (Intel Xeon), summing to 2.7 min.", "r²SCAN relaxation in a fixed cell, 3 runs (spin-polarised, cell with vacuum): from 45 s (18 atoms, 64 k-points, 5 steps) to 7.2 min (36 atoms, 40 k-points, 9 steps) on 16 vCPUs, summing to 11 min.", "r²SCAN single point, 5 runs (spin-polarised): from 30 s (18 atoms, 144 k-points, cell with vacuum) to 6.6 min (36 atoms, 84 k-points, cell with vacuum) on 16 vCPUs, summing to 13 min.", "r²SCAN single point (6 atoms, 2,448 k-points, spin-polarised): 1.9 min on 4 vCPUs (Intel Xeon 6975P-C).", "r²SCAN relaxation in a fixed cell, 3 runs (spin-polarised, cell with vacuum): from 65 s (24 atoms, 64 k-points, 4 steps) to 11 min (30 atoms, 48 k-points, 13 steps) on 16 vCPUs, summing to 16 min.", "r²SCAN single point, 4 runs (spin-polarised): from 85 s (24 atoms, 144 k-points, cell with vacuum) to 6.7 min (30 atoms, 96 k-points, cell with vacuum) on 16 vCPUs, summing to 14 min.", "r²SCAN single point (6 atoms, 2,880 k-points, spin-polarised): 3.7 min on 4 vCPUs (Intel Xeon).", "Together these used 16 vCPU-hours.", "These runs were for 6 cuts of its faces together."]}}